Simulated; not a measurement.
{"material": "amorphous Al₀.₉Si₀.₁O₀.₉₄N₀.₄ on GaN", "family": "amorphous insulators on GaN and silicon carbide", "design": {"channel": "GaN", "host": "Al", "guest": "Si", "share": 0.1, "nitrogen": 0.3}, "what": "one periodic stack of amorphous Al₀.₉Si₀.₁O₀.₉₄N₀.₄ and GaN(0001), with two interfaces", "formula": "Al52Ga120H18N146O60Si6", "method": "Quenched from the melt with the learned potential PET-MAD, and partly relaxed in r²SCAN with the channel's inner planes held. The barriers use this stack's line-up, HSE06 edges for the channel, and dielectric-dependent PBE0 edges for the vibrating glass. The channel is two mirrored halves, whose backs are capped with hydrogen and face each other across a gap.", "check_against_measurements": {"summary": "Barriers for holes were compared with 18 photoemission values from three groups, mostly of simple oxides on GaN. A change of insulator within one group's values was 0.63 eV off, against 1.03 eV for predicting no change, but among the metal oxides alone it was hardly better than predicting no change. Barriers for electrons failed the same check (1.6 eV off, no better than no change), and oxynitrides, the interface's own dipole and the other properties are unchecked.", "properties": {"barrier for holes": {"bar": "missed, with an error in a change of 0.63 eV, where 0.5 was allowed and predicting no change gives 1.03", "least_change_taken_as_resolved": "0.65 eV"}}, "failed": {"barrier for electrons": "an error in a change of 1.63 eV, against a bar of 0.50 and 1.60 for predicting no change"}}, "known_limit": "Against 12 measured cases on GaN and SiC, ten of this method's conduction edges were within about 0.8 eV, as often high as low. MgO's was about 3 eV too low, and that of an oxide of Al and Ti 1.5 eV too high. So a change in the barrier for electrons between insulators was no better than predicting none.", "caveats": ["By our own rule, a cell is partly crystallised if its cations' strongest Bragg peak is over half a perfect crystal's. Glassy ones have 0.15 to 0.4 of it, and some lie between.", "The hybrid's gaps of these glasses can miss those of real films by about 2 eV either way. Silica's is 9.9 eV against a measured 8.9 (Afanas'ev and Stesmans, 2000), and MgO's barriers on GaN are 2.3 eV for holes and 0.1 for electrons, against a measured 1.2 and 2.8 (Supardan and colleagues, 2019)."], "against_photoemission": "This very pair wasn't compared. In the check's Al₂O₃ on GaN, the insulator's conduction edge over the channel's valence edge is 0.13 eV above the median of 3 series of measurements (whose values span 0.8 eV), and the barrier for holes is within 0.1 eV of the median of 2 series of measurements (whose values span 0.8 eV). Nitrogen moves the valence edge, and this design may miss by another amount.", "quench_ps": 13.8, "partly_crystallised": false, "strongest_bragg_peak_of_the_cations": 0.198, "barriers_ev": {"electrons": 1.974, "holes": 0.484}, "r2scan_gap_at_one_k_point_ev": 1.564, "largest_force_left_ev_angstrom": 0.047, "structure_from_learned_potential": {"lattice_angstrom": [[9.567, 5.524, 0.0], [-9.567, 5.524, 0.0], [0.0, 0.0, 45.869]], "sites_fractional": [["Ga", 0.0106, 0.5227, 0.6152], ["Ga", 0.1659, 0.8466, 0.6094], ["Ga", 0.0008, 0.0109, 0.6117], ["Ga", 0.1659, 0.3419, 0.6104], ["Ga", 0.3369, 0.6712, 0.6104], ["Ga", 0.3365, 0.1759, 0.6085], ["Ga", 0.5013, 0.5001, 0.6095], ["Ga", 0.6696, 0.8316, 0.6102], ["Ga", 0.4997, 0.9976, 0.6145], ["Ga", 0.6661, 0.3318, 0.6116], ["Ga", 0.83, 0.6649, 0.6161], ["Ga", 0.8363, 0.1775, 0.6128], ["N", 0.1726, 0.6808, 0.5967], ["N", 0.3386, 0.008, 0.5974], ["N", 0.1666, 0.1737, 0.5967], ["N", 0.3353, 0.5028, 0.597], ["N", 0.5049, 0.8368, 0.5971], ["N", 0.505, 0.3359, 0.5959], ["N", 0.6714, 0.666, 0.5971], ["N", 0.8339, 0.0076, 0.5991], ["N", 0.6654, 0.1646, 0.5989], ["N", 0.8346, 0.503, 0.6002], ["N", 0.9924, 0.8366, 0.5996], ["N", 0.9991, 0.346, 0.5981], ["Ga", 0.167, 0.6674, 0.5548], ["Ga", 0.3349, 0.0005, 0.5549], ["Ga", 0.1663, 0.1675, 0.5545], ["Ga", 0.3337, 0.5003, 0.5546], ["Ga", 0.5004, 0.8341, 0.555], ["Ga", 0.5011, 0.3335, 0.5541], ["Ga", 0.6683, 0.6665, 0.5549], ["Ga", 0.8333, 0.0016, 0.5554], ["Ga", 0.666, 0.1656, 0.5558], ["Ga", 0.8343, 0.501, 0.5564], ["Ga", 0.9976, 0.8329, 0.5557], ["Ga", 0.9994, 0.3355, 0.5556], ["N", 0.0, 0.5, 0.5411], ["N", 0.1667, 0.8333, 0.5411], ["N", 0.0, 0.0, 0.5411], ["N", 0.1667, 0.3333, 0.5411], ["N", 0.3333, 0.6667, 0.5411], ["N", 0.3333, 0.1667, 0.5411], ["N", 0.5, 0.5, 0.5411], ["N", 0.6667, 0.8333, 0.5411], ["N", 0.5, 0.0, 0.5411], ["N", 0.6667, 0.3333, 0.5411], ["N", 0.8333, 0.6667, 0.5411], ["N", 0.8333, 0.1667, 0.5411], ["Ga", 0.0, 0.5, 0.4984], ["Ga", 0.1667, 0.8333, 0.4984], ["Ga", 0.0, 0.0, 0.4984], ["Ga", 0.1667, 0.3333, 0.4984], ["Ga", 0.3333, 0.6667, 0.4984], ["Ga", 0.3333, 0.1667, 0.4984], ["Ga", 0.5, 0.5, 0.4984], ["Ga", 0.6667, 0.8333, 0.4984], ["Ga", 0.5, 0.0, 0.4984], ["Ga", 0.6667, 0.3333, 0.4984], ["Ga", 0.8333, 0.6667, 0.4984], ["Ga", 0.8333, 0.1667, 0.4984], ["N", 0.1667, 0.6667, 0.4845], ["N", 0.3333, 1.0, 0.4845], ["N", 0.1667, 0.1667, 0.4845], ["N", 0.3333, 0.5, 0.4845], ["N", 0.5, 0.8333, 0.4845], ["N", 0.5, 0.3333, 0.4845], ["N", 0.6667, 0.6667, 0.4845], ["N", 0.8333, 1.0, 0.4845], ["N", 0.6667, 0.1667, 0.4845], ["N", 0.8333, 0.5, 0.4845], ["N", 0.0, 0.8333, 0.4845], ["N", 1.0, 0.3333, 0.4845], ["Ga", 0.1667, 0.6667, 0.4418], ["Ga", 0.3333, 1.0, 0.4418], ["Ga", 0.1667, 0.1667, 0.4418], ["Ga", 0.3333, 0.5, 0.4418], ["Ga", 0.5, 0.8333, 0.4418], ["Ga", 0.5, 0.3333, 0.4418], ["Ga", 0.6667, 0.6667, 0.4418], ["Ga", 0.8333, 1.0, 0.4418], ["Ga", 0.6667, 0.1667, 0.4418], ["Ga", 0.8333, 0.5, 0.4418], ["Ga", 0.0, 0.8333, 0.4418], ["Ga", 1.0, 0.3333, 0.4418], ["N", 0.0, 0.5, 0.4279], ["N", 0.1667, 0.8333, 0.4279], ["N", 0.0, 0.0, 0.4279], ["N", 0.1667, 0.3333, 0.4279], ["N", 0.3333, 0.6667, 0.4279], ["N", 0.3333, 0.1667, 0.4279], ["N", 0.5, 0.5, 0.4279], ["N", 0.6667, 0.8333, 0.4279], ["N", 0.5, 0.0, 0.4279], ["N", 0.6667, 0.3333, 0.4279], ["N", 0.8333, 0.6667, 0.4279], ["N", 0.8333, 0.1667, 0.4279], ["Ga", 0.0, 0.5, 0.3852], ["Ga", 0.1667, 0.8333, 0.3852], ["Ga", 0.0, 0.0, 0.3852], ["Ga", 0.1667, 0.3333, 0.3852], ["Ga", 0.3333, 0.6667, 0.3852], ["Ga", 0.3333, 0.1667, 0.3852], ["Ga", 0.5, 0.5, 0.3852], ["Ga", 0.6667, 0.8333, 0.3852], ["Ga", 0.5, 0.0, 0.3852], ["Ga", 0.6667, 0.3333, 0.3852], ["Ga", 0.8333, 0.6667, 0.3852], ["Ga", 0.8333, 0.1667, 0.3852], ["N", 0.1667, 0.6667, 0.3712], ["N", 0.3333, 1.0, 0.3712], ["N", 0.1667, 0.1667, 0.3712], ["N", 0.3333, 0.5, 0.3712], ["N", 0.5, 0.8333, 0.3712], ["N", 0.5, 0.3333, 0.3712], ["N", 0.6667, 0.6667, 0.3712], ["N", 0.8333, 1.0, 0.3712], ["N", 0.6667, 0.1667, 0.3712], ["N", 0.8333, 0.5, 0.3712], ["N", 0.0, 0.8333, 0.3712], ["N", 1.0, 0.3333, 0.3712], ["H", 0.3333, 1.0, 0.349], ["H", 0.1667, 0.1667, 0.349], ["H", 0.3333, 0.5, 0.349], ["H", 0.5, 0.8333, 0.349], ["H", 0.6667, 0.6667, 0.349], ["H", 0.6667, 0.1667, 0.349], ["H", 0.8333, 0.5, 0.349], ["H", 0.0, 0.8333, 0.349], ["H", 1.0, 0.3333, 0.349], ["Ga", 0.0073, 0.5022, 0.0019], ["Ga", 0.166, 0.8388, 0.0001], ["Ga", 0.9944, 0.9963, 0.0019], ["Ga", 0.1661, 0.3332, 0.0035], ["Ga", 0.3362, 0.6697, 0.0017], ["Ga", 0.3374, 0.1736, 0.9993], ["Ga", 0.5004, 0.501, 0.0], ["Ga", 0.66, 0.8322, 0.001], ["Ga", 0.4975, 0.998, 0.9995], ["Ga", 0.6744, 0.3376, 0.9993], ["Ga", 0.8304, 0.6648, 0.9965], ["Ga", 0.834, 0.1682, 0.9989], ["N", 0.17, 0.6737, 0.0136], ["N", 0.3321, 0.0047, 0.0139], ["N", 0.1648, 0.1633, 0.0139], ["N", 0.3331, 0.5014, 0.0151], ["N", 0.4985, 0.8341, 0.0158], ["N", 0.5051, 0.3346, 0.0139], ["N", 0.6698, 0.6697, 0.0139], ["N", 0.8301, 0.9995, 0.014], ["N", 0.6655, 0.1666, 0.0132], ["N", 0.8394, 0.506, 0.0134], ["N", 0.995, 0.83, 0.0134], ["N", 0.9988, 0.3319, 0.0157], ["Ga", 0.1675, 0.668, 0.0567], ["Ga", 0.3337, 0.0009, 0.0563], ["Ga", 0.167, 0.1657, 0.0569], ["Ga", 0.334, 0.5006, 0.0572], ["Ga", 0.5002, 0.8338, 0.0575], ["Ga", 0.5008, 0.3332, 0.0563], ["Ga", 0.6676, 0.667, 0.0562], ["Ga", 0.8325, 0.0003, 0.0567], ["Ga", 0.6664, 0.1668, 0.056], ["Ga", 0.8336, 0.5014, 0.0562], ["Ga", 0.9985, 0.8316, 0.0563], ["Ga", 0.9988, 0.3325, 0.0575], ["N", 0.0, 0.5, 0.0706], ["N", 0.1667, 0.8333, 0.0706], ["N", 0.0, 0.0, 0.0706], ["N", 0.1667, 0.3333, 0.0706], ["N", 0.3333, 0.6667, 0.0706], ["N", 0.3333, 0.1667, 0.0706], ["N", 0.5, 0.5, 0.0706], ["N", 0.6667, 0.8333, 0.0706], ["N", 0.5, 0.0, 0.0706], ["N", 0.6667, 0.3333, 0.0706], ["N", 0.8333, 0.6667, 0.0706], ["N", 0.8333, 0.1667, 0.0706], ["Ga", 0.0, 0.5, 0.1132], ["Ga", 0.1667, 0.8333, 0.1132], ["Ga", 0.0, 0.0, 0.1132], ["Ga", 0.1667, 0.3333, 0.1132], ["Ga", 0.3333, 0.6667, 0.1132], ["Ga", 0.3333, 0.1667, 0.1132], ["Ga", 0.5, 0.5, 0.1132], ["Ga", 0.6667, 0.8333, 0.1132], ["Ga", 0.5, 0.0, 0.1132], ["Ga", 0.6667, 0.3333, 0.1132], ["Ga", 0.8333, 0.6667, 0.1132], ["Ga", 0.8333, 0.1667, 0.1132], ["N", 0.1667, 0.6667, 0.1272], ["N", 0.3333, 1.0, 0.1272], ["N", 0.1667, 0.1667, 0.1272], ["N", 0.3333, 0.5, 0.1272], ["N", 0.5, 0.8333, 0.1272], ["N", 0.5, 0.3333, 0.1272], ["N", 0.6667, 0.6667, 0.1272], ["N", 0.8333, 1.0, 0.1272], ["N", 0.6667, 0.1667, 0.1272], ["N", 0.8333, 0.5, 0.1272], ["N", 0.0, 0.8333, 0.1272], ["N", 1.0, 0.3333, 0.1272], ["Ga", 0.1667, 0.6667, 0.1699], ["Ga", 0.3333, 1.0, 0.1699], ["Ga", 0.1667, 0.1667, 0.1699], ["Ga", 0.3333, 0.5, 0.1699], ["Ga", 0.5, 0.8333, 0.1699], ["Ga", 0.5, 0.3333, 0.1699], ["Ga", 0.6667, 0.6667, 0.1699], ["Ga", 0.8333, 1.0, 0.1699], ["Ga", 0.6667, 0.1667, 0.1699], ["Ga", 0.8333, 0.5, 0.1699], ["Ga", 0.0, 0.8333, 0.1699], ["Ga", 1.0, 0.3333, 0.1699], ["N", 0.0, 0.5, 0.1838], ["N", 0.1667, 0.8333, 0.1838], ["N", 0.0, 0.0, 0.1838], ["N", 0.1667, 0.3333, 0.1838], ["N", 0.3333, 0.6667, 0.1838], ["N", 0.3333, 0.1667, 0.1838], ["N", 0.5, 0.5, 0.1838], ["N", 0.6667, 0.8333, 0.1838], ["N", 0.5, 0.0, 0.1838], ["N", 0.6667, 0.3333, 0.1838], ["N", 0.8333, 0.6667, 0.1838], ["N", 0.8333, 0.1667, 0.1838], ["Ga", 0.0, 0.5, 0.2265], ["Ga", 0.1667, 0.8333, 0.2265], ["Ga", 0.0, 0.0, 0.2265], ["Ga", 0.1667, 0.3333, 0.2265], ["Ga", 0.3333, 0.6667, 0.2265], ["Ga", 0.3333, 0.1667, 0.2265], ["Ga", 0.5, 0.5, 0.2265], ["Ga", 0.6667, 0.8333, 0.2265], ["Ga", 0.5, 0.0, 0.2265], ["Ga", 0.6667, 0.3333, 0.2265], ["Ga", 0.8333, 0.6667, 0.2265], ["Ga", 0.8333, 0.1667, 0.2265], ["N", 0.1667, 0.6667, 0.2404], ["N", 0.3333, 1.0, 0.2404], ["N", 0.1667, 0.1667, 0.2404], ["N", 0.3333, 0.5, 0.2404], ["N", 0.5, 0.8333, 0.2404], ["N", 0.5, 0.3333, 0.2404], ["N", 0.6667, 0.6667, 0.2404], ["N", 0.8333, 1.0, 0.2404], ["N", 0.6667, 0.1667, 0.2404], ["N", 0.8333, 0.5, 0.2404], ["N", 0.0, 0.8333, 0.2404], ["N", 1.0, 0.3333, 0.2404], ["H", 0.3333, 1.0, 0.2627], ["H", 0.1667, 0.1667, 0.2627], ["H", 0.3333, 0.5, 0.2627], ["H", 0.5, 0.8333, 0.2627], ["H", 0.6667, 0.6667, 0.2627], ["H", 0.6667, 0.1667, 0.2627], ["H", 0.8333, 0.5, 0.2627], ["H", 0.0, 0.8333, 0.2627], ["H", 1.0, 0.3333, 0.2627], ["O", 0.6801, 0.347, 0.8514], ["O", 0.4115, 0.7337, 0.8404], ["N", 0.6322, 0.0925, 0.7007], ["Al", 0.2047, 0.3289, 0.8921], ["Al", 0.1845, 0.0517, 0.6644], ["O", 0.6136, 0.4278, 0.9138], ["Al", 0.1106, 0.9809, 0.7751], ["O", 0.0969, 0.2682, 0.7021], ["O", 0.5032, 0.7602, 0.7507], ["Al", 0.5955, 0.1751, 0.7688], ["O", 0.1346, 0.3557, 0.65], ["O", 0.5866, 0.4486, 0.6964], ["O", 0.0054, 0.2367, 0.7514], ["O", 0.1806, 0.5371, 0.7038], ["O", 0.9829, 0.793, 0.8361], ["O", 0.9955, 0.9914, 0.7459], ["O", 0.2169, 0.952, 0.8033], ["Al", 0.0058, 0.1975, 0.6692], ["Al", 0.0935, 0.1241, 0.8373], ["Si", 0.4752, 0.8228, 0.9447], ["Al", 0.0265, 0.7192, 0.8055], ["Al", 0.109, 0.4084, 0.7295], ["O", 0.6277, 0.2992, 0.7978], ["O", 0.8924, 0.4471, 0.9151], ["O", 0.4048, 0.4879, 0.8034], ["O", 0.8212, 0.1277, 0.8104], ["Al", 0.1012, 0.1646, 0.7307], ["N", 0.185, 0.3122, 0.8501], ["Al", 0.2344, 0.694, 0.8383], ["Al", 0.533, 0.9208, 0.8319], ["Al", 0.9506, 0.0015, 0.8929], ["Al", 0.8017, 0.9997, 0.9459], ["O", 0.7405, 0.3684, 0.96], ["Al", 0.7583, 0.1068, 0.7278], ["N", 0.847, 0.4103, 0.6989], ["Al", 0.7747, 0.498, 0.932], ["Al", 0.0673, 0.5319, 0.8975], ["Si", 0.5891, 0.8892, 0.7724], ["Si", 0.4697, 0.0231, 0.6875], ["Al", 0.4983, 0.3158, 0.6681], ["Si", 0.5561, 0.237, 0.8312], ["O", 0.8568, 0.6012, 0.8708], ["O", 0.8897, 0.5369, 0.8128], ["Al", 0.9948, 0.8309, 0.9394], ["Al", 0.5496, 0.6597, 0.8263], ["Al", 0.8499, 0.4151, 0.7385], ["O", 0.7905, 0.9573, 0.9086], ["Al", 0.2565, 0.7872, 0.6612], ["N", 0.4653, 0.9415, 0.6548], ["O", 0.1329, 0.7098, 0.9066], ["O", 0.3748, 0.374, 0.9054], ["N", 0.4657, 0.8231, 0.9078], ["Al", 0.648, 0.6719, 0.9452], ["O", 0.9967, 0.7182, 0.7118], ["O", 0.0831, 0.4149, 0.8049], ["Al", 0.5379, 0.5091, 0.8913], ["Al", 0.1996, 0.4892, 0.9467], ["O", 0.8092, 0.638, 0.6588], ["O", 0.1781, 0.8949, 0.6505], ["O", 0.1839, 0.3306, 0.9627], ["Al", 0.8649, 0.4551, 0.8506], ["Al", 0.5953, 0.4238, 0.734], ["O", 0.0498, 0.0808, 0.7995], ["O", 0.8937, 0.2938, 0.8566], ["O", 0.3321, 0.199, 0.649], ["O", 0.6888, 0.606, 0.814], ["N", 0.8454, 0.17, 0.9577], ["O", 0.8511, 0.1984, 0.6549], ["N", 0.1605, 0.4483, 0.9092], ["Al", 0.7313, 0.4911, 0.7943], ["Al", 0.1728, 0.5178, 0.6671], ["O", 0.2405, 0.4954, 0.7595], ["O", 0.4191, 0.2582, 0.8312], ["O", 0.1977, 0.0659, 0.8559], ["O", 0.5305, 0.6737, 0.6934], ["O", 0.0352, 0.0641, 0.6523], ["Al", 0.3404, 0.1418, 0.7321], ["O", 0.1521, 0.8749, 0.9596], ["O", 0.9826, 0.9965, 0.9581], ["Al", 0.191, 0.0363, 0.894], ["N", 0.0616, 0.5995, 0.6548], ["O", 0.8551, 0.0381, 0.7067], ["N", 0.2651, 0.2387, 0.7505], ["O", 0.6141, 0.6755, 0.9075], ["N", 0.8283, 0.6752, 0.952], ["Si", 0.1367, 0.532, 0.7802], ["O", 0.9367, 0.056, 0.8576], ["Al", 0.9188, 0.1235, 0.782], ["N", 0.242, 0.9613, 0.7491], ["O", 0.7604, 0.2388, 0.7516], ["Al", 0.5056, 0.7783, 0.6661], ["Al", 0.8151, 0.1139, 0.8476], ["Al", 0.069, 0.3887, 0.8423], ["Al", 0.2991, 0.0018, 0.8379], ["Al", 0.3285, 0.0068, 0.9474], ["O", 0.4866, 0.5196, 0.856], ["O", 0.656, 0.9756, 0.8608], ["N", 0.2362, 0.8392, 0.8587], ["N", 0.5039, 0.983, 0.7763], ["O", 0.0421, 0.4776, 0.9629], ["N", 0.7572, 0.9871, 0.7579], ["N", 0.3282, 0.1754, 0.9563], ["O", 0.5178, 0.4745, 0.6485], ["Al", 0.6362, 0.6154, 0.6715], ["Al", 0.9234, 0.5837, 0.6804], ["O", 0.6361, 0.2903, 0.6522], ["N", 0.0149, 0.8748, 0.8997], ["N", 0.4867, 0.063, 0.8342], ["O", 0.3084, 0.8736, 0.6977], ["O", 0.6926, 0.763, 0.8555], ["Al", 0.8762, 0.6953, 0.7427], ["Al", 0.3075, 0.8919, 0.7779], ["Si", 0.8339, 0.926, 0.7329], ["N", 0.7594, 0.7545, 0.7289], ["N", 0.1901, 0.6982, 0.7956], ["N", 0.448, 0.9488, 0.9604], ["O", 0.3429, 0.6608, 0.9596], ["Al", 0.1497, 0.1672, 0.9473], ["Al", 0.8009, 0.6932, 0.845], ["Al", 0.6274, 0.8334, 0.8872], ["O", 0.5165, 0.245, 0.7453], ["O", 0.5981, 0.8313, 0.8053], ["Al", 0.8811, 0.3404, 0.9462], ["O", 0.4258, 0.1472, 0.6934], ["O", 0.9802, 0.7832, 0.7743], ["O", 0.504, 0.5075, 0.747], ["N", 0.7646, 0.5098, 0.754], ["Al", 0.7444, 0.2528, 0.6769], ["O", 0.3195, 0.002, 0.9088], ["Al", 0.1617, 0.8764, 0.7153], ["Al", 0.3132, 0.8395, 0.895], ["Al", 0.3641, 0.3811, 0.8346], ["O", 0.022, 0.4902, 0.7532], ["Al", 0.5659, 0.6725, 0.7305], ["N", 0.518, 0.5061, 0.9605], ["Al", 0.3463, 0.4172, 0.7674], ["Al", 0.043, 0.7536, 0.8735], ["N", 0.0751, 0.5491, 0.8565], ["N", 0.3301, 0.6678, 0.6516], ["Al", 0.4544, 0.3538, 0.9381], ["N", 0.1199, 0.1488, 0.908], ["O", 0.1625, 0.0353, 0.7023], ["O", 0.6517, 0.7824, 0.6492], ["N", 0.6388, 0.8337, 0.9586]]}, "structure_after_r2scan": {"lattice_angstrom": [[9.567, 5.524, 0.0], [-9.567, 5.524, 0.0], [0.0, 0.0, 45.869]], "sites_fractional": [["Ga", 0.0097, 0.5202, 0.6152], ["Ga", 0.1648, 0.8444, 0.6092], ["Ga", 0.9993, 0.0078, 0.6114], ["Ga", 0.1643, 0.3388, 0.6107], ["Ga", 0.3356, 0.6681, 0.6106], ["Ga", 0.3352, 0.1739, 0.6086], ["Ga", 0.5004, 0.4981, 0.6096], ["Ga", 0.6683, 0.8295, 0.6101], ["Ga", 0.4975, 0.994, 0.6143], ["Ga", 0.6644, 0.329, 0.6117], ["Ga", 0.8285, 0.6622, 0.6161], ["Ga", 0.835, 0.1753, 0.6127], ["N", 0.1718, 0.6788, 0.5966], ["N", 0.3373, 0.0064, 0.5972], ["N", 0.1654, 0.1715, 0.5966], ["N", 0.334, 0.4999, 0.597], ["N", 0.5035, 0.8341, 0.597], ["N", 0.5039, 0.3338, 0.5959], ["N", 0.6703, 0.664, 0.597], ["N", 0.8328, 0.0054, 0.5989], ["N", 0.6641, 0.1623, 0.5987], ["N", 0.8334, 0.5005, 0.6002], ["N", 0.9911, 0.8342, 0.5993], ["N", 0.9982, 0.3439, 0.598], ["Ga", 0.167, 0.6674, 0.5549], ["Ga", 0.3351, 0.0007, 0.5549], ["Ga", 0.1664, 0.1677, 0.5545], ["Ga", 0.3333, 0.5, 0.5547], ["Ga", 0.5002, 0.8338, 0.5551], ["Ga", 0.5011, 0.3335, 0.5542], ["Ga", 0.6681, 0.6662, 0.555], ["Ga", 0.8331, 0.0013, 0.5555], ["Ga", 0.6659, 0.1653, 0.5558], ["Ga", 0.834, 0.5006, 0.5565], ["Ga", 0.9973, 0.8325, 0.5556], ["Ga", 0.9992, 0.3353, 0.5557], ["N", 0.0, 0.5, 0.5411], ["N", 0.1667, 0.8333, 0.5411], ["N", 0.0, 0.0, 0.5411], ["N", 0.1667, 0.3333, 0.5411], ["N", 0.3333, 0.6667, 0.5411], ["N", 0.3333, 0.1667, 0.5411], ["N", 0.5, 0.5, 0.5411], ["N", 0.6667, 0.8333, 0.5411], ["N", 0.5, 0.0, 0.5411], ["N", 0.6667, 0.3333, 0.5411], ["N", 0.8333, 0.6667, 0.5411], ["N", 0.8333, 0.1667, 0.5411], ["Ga", 0.0, 0.5, 0.4984], ["Ga", 0.1667, 0.8333, 0.4984], ["Ga", 0.0, 0.0, 0.4984], ["Ga", 0.1667, 0.3333, 0.4984], ["Ga", 0.3333, 0.6667, 0.4984], ["Ga", 0.3333, 0.1667, 0.4984], ["Ga", 0.5, 0.5, 0.4984], ["Ga", 0.6667, 0.8333, 0.4984], ["Ga", 0.5, 0.0, 0.4984], ["Ga", 0.6667, 0.3333, 0.4984], ["Ga", 0.8333, 0.6667, 0.4984], ["Ga", 0.8333, 0.1667, 0.4984], ["N", 0.1667, 0.6667, 0.4845], ["N", 0.3333, 1.0, 0.4845], ["N", 0.1667, 0.1667, 0.4845], ["N", 0.3333, 0.5, 0.4845], ["N", 0.5, 0.8333, 0.4845], ["N", 0.5, 0.3333, 0.4845], ["N", 0.6667, 0.6667, 0.4845], ["N", 0.8333, 1.0, 0.4845], ["N", 0.6667, 0.1667, 0.4845], ["N", 0.8333, 0.5, 0.4845], ["N", 0.0, 0.8333, 0.4845], ["N", 1.0, 0.3333, 0.4845], ["Ga", 0.1667, 0.6667, 0.4418], ["Ga", 0.3333, 1.0, 0.4418], ["Ga", 0.1667, 0.1667, 0.4418], ["Ga", 0.3333, 0.5, 0.4418], ["Ga", 0.5, 0.8333, 0.4418], ["Ga", 0.5, 0.3333, 0.4418], ["Ga", 0.6667, 0.6667, 0.4418], ["Ga", 0.8333, 1.0, 0.4418], ["Ga", 0.6667, 0.1667, 0.4418], ["Ga", 0.8333, 0.5, 0.4418], ["Ga", 0.0, 0.8333, 0.4418], ["Ga", 1.0, 0.3333, 0.4418], ["N", 0.0, 0.5, 0.4279], ["N", 0.1667, 0.8333, 0.4279], ["N", 0.0, 0.0, 0.4279], ["N", 0.1667, 0.3333, 0.4279], ["N", 0.3333, 0.6667, 0.4279], ["N", 0.3333, 0.1667, 0.4279], ["N", 0.5, 0.5, 0.4279], ["N", 0.6667, 0.8333, 0.4279], ["N", 0.5, 0.0, 0.4279], ["N", 0.6667, 0.3333, 0.4279], ["N", 0.8333, 0.6667, 0.4279], ["N", 0.8333, 0.1667, 0.4279], ["Ga", 0.0, 0.5, 0.3852], ["Ga", 0.1667, 0.8333, 0.3852], ["Ga", 0.0, 0.0, 0.3852], ["Ga", 0.1667, 0.3333, 0.3852], ["Ga", 0.3333, 0.6667, 0.3852], ["Ga", 0.3333, 0.1667, 0.3852], ["Ga", 0.5, 0.5, 0.3852], ["Ga", 0.6667, 0.8333, 0.3852], ["Ga", 0.5, 0.0, 0.3852], ["Ga", 0.6667, 0.3333, 0.3852], ["Ga", 0.8333, 0.6667, 0.3852], ["Ga", 0.8333, 0.1667, 0.3852], ["N", 0.1667, 0.6667, 0.3712], ["N", 0.3333, 1.0, 0.3712], ["N", 0.1667, 0.1667, 0.3712], ["N", 0.3333, 0.5, 0.3712], ["N", 0.5, 0.8333, 0.3712], ["N", 0.5, 0.3333, 0.3712], ["N", 0.6667, 0.6667, 0.3712], ["N", 0.8333, 1.0, 0.3712], ["N", 0.6667, 0.1667, 0.3712], ["N", 0.8333, 0.5, 0.3712], ["N", 0.0, 0.8333, 0.3712], ["N", 1.0, 0.3333, 0.3712], ["H", 0.3333, 1.0, 0.349], ["H", 0.1667, 0.1667, 0.349], ["H", 0.3333, 0.5, 0.349], ["H", 0.5, 0.8333, 0.349], ["H", 0.6667, 0.6667, 0.349], ["H", 0.6667, 0.1667, 0.349], ["H", 0.8333, 0.5, 0.349], ["H", 0.0, 0.8333, 0.349], ["H", 1.0, 0.3333, 0.349], ["Ga", 0.0065, 0.4982, 0.0016], ["Ga", 0.1651, 0.8352, 0.0], ["Ga", 0.9938, 0.9928, 0.0016], ["Ga", 0.1648, 0.3289, 0.0033], ["Ga", 0.3353, 0.666, 0.0014], ["Ga", 0.3374, 0.1698, 0.999], ["Ga", 0.4996, 0.4969, 0.9997], ["Ga", 0.6591, 0.828, 0.0008], ["Ga", 0.4966, 0.9934, 0.9993], ["Ga", 0.6749, 0.3342, 0.9991], ["Ga", 0.8296, 0.6607, 0.9964], ["Ga", 0.8332, 0.164, 0.9985], ["N", 0.1693, 0.6703, 0.0135], ["N", 0.3316, 0.0009, 0.0138], ["N", 0.1645, 0.1597, 0.0139], ["N", 0.332, 0.4979, 0.0149], ["N", 0.4977, 0.8301, 0.0156], ["N", 0.5052, 0.331, 0.0137], ["N", 0.6691, 0.6659, 0.0138], ["N", 0.8295, 0.9957, 0.0139], ["N", 0.6649, 0.1629, 0.013], ["N", 0.8394, 0.5027, 0.0134], ["N", 0.9945, 0.8268, 0.0133], ["N", 0.998, 0.3282, 0.0156], ["Ga", 0.1673, 0.6676, 0.0566], ["Ga", 0.3336, 0.0007, 0.0562], ["Ga", 0.1669, 0.1654, 0.0568], ["Ga", 0.334, 0.5004, 0.057], ["Ga", 0.5, 0.8334, 0.0573], ["Ga", 0.501, 0.3329, 0.0562], ["Ga", 0.6678, 0.6668, 0.0561], ["Ga", 0.8324, 0.9999, 0.0565], ["Ga", 0.6663, 0.1663, 0.0558], ["Ga", 0.8337, 0.5011, 0.0561], ["Ga", 0.9983, 0.8313, 0.0562], ["Ga", 0.9989, 0.3321, 0.0573], ["N", 0.0, 0.5, 0.0706], ["N", 0.1667, 0.8333, 0.0706], ["N", 0.0, 0.0, 0.0706], ["N", 0.1667, 0.3333, 0.0706], ["N", 0.3333, 0.6667, 0.0706], ["N", 0.3333, 0.1667, 0.0706], ["N", 0.5, 0.5, 0.0706], ["N", 0.6667, 0.8333, 0.0706], ["N", 0.5, 0.0, 0.0706], ["N", 0.6667, 0.3333, 0.0706], ["N", 0.8333, 0.6667, 0.0706], ["N", 0.8333, 0.1667, 0.0706], ["Ga", 0.0, 0.5, 0.1132], ["Ga", 0.1667, 0.8333, 0.1132], ["Ga", 0.0, 0.0, 0.1132], ["Ga", 0.1667, 0.3333, 0.1132], ["Ga", 0.3333, 0.6667, 0.1132], ["Ga", 0.3333, 0.1667, 0.1132], ["Ga", 0.5, 0.5, 0.1132], ["Ga", 0.6667, 0.8333, 0.1132], ["Ga", 0.5, 0.0, 0.1132], ["Ga", 0.6667, 0.3333, 0.1132], ["Ga", 0.8333, 0.6667, 0.1132], ["Ga", 0.8333, 0.1667, 0.1132], ["N", 0.1667, 0.6667, 0.1272], ["N", 0.3333, 1.0, 0.1272], ["N", 0.1667, 0.1667, 0.1272], ["N", 0.3333, 0.5, 0.1272], ["N", 0.5, 0.8333, 0.1272], ["N", 0.5, 0.3333, 0.1272], ["N", 0.6667, 0.6667, 0.1272], ["N", 0.8333, 1.0, 0.1272], ["N", 0.6667, 0.1667, 0.1272], ["N", 0.8333, 0.5, 0.1272], ["N", 0.0, 0.8333, 0.1272], ["N", 1.0, 0.3333, 0.1272], ["Ga", 0.1667, 0.6667, 0.1699], ["Ga", 0.3333, 1.0, 0.1699], ["Ga", 0.1667, 0.1667, 0.1699], ["Ga", 0.3333, 0.5, 0.1699], ["Ga", 0.5, 0.8333, 0.1699], ["Ga", 0.5, 0.3333, 0.1699], ["Ga", 0.6667, 0.6667, 0.1699], ["Ga", 0.8333, 1.0, 0.1699], ["Ga", 0.6667, 0.1667, 0.1699], ["Ga", 0.8333, 0.5, 0.1699], ["Ga", 0.0, 0.8333, 0.1699], ["Ga", 1.0, 0.3333, 0.1699], ["N", 0.0, 0.5, 0.1838], ["N", 0.1667, 0.8333, 0.1838], ["N", 0.0, 0.0, 0.1838], ["N", 0.1667, 0.3333, 0.1838], ["N", 0.3333, 0.6667, 0.1838], ["N", 0.3333, 0.1667, 0.1838], ["N", 0.5, 0.5, 0.1838], ["N", 0.6667, 0.8333, 0.1838], ["N", 0.5, 0.0, 0.1838], ["N", 0.6667, 0.3333, 0.1838], ["N", 0.8333, 0.6667, 0.1838], ["N", 0.8333, 0.1667, 0.1838], ["Ga", 0.0, 0.5, 0.2265], ["Ga", 0.1667, 0.8333, 0.2265], ["Ga", 0.0, 0.0, 0.2265], ["Ga", 0.1667, 0.3333, 0.2265], ["Ga", 0.3333, 0.6667, 0.2265], ["Ga", 0.3333, 0.1667, 0.2265], ["Ga", 0.5, 0.5, 0.2265], ["Ga", 0.6667, 0.8333, 0.2265], ["Ga", 0.5, 0.0, 0.2265], ["Ga", 0.6667, 0.3333, 0.2265], ["Ga", 0.8333, 0.6667, 0.2265], ["Ga", 0.8333, 0.1667, 0.2265], ["N", 0.1667, 0.6667, 0.2404], ["N", 0.3333, 1.0, 0.2404], ["N", 0.1667, 0.1667, 0.2404], ["N", 0.3333, 0.5, 0.2404], ["N", 0.5, 0.8333, 0.2404], ["N", 0.5, 0.3333, 0.2404], ["N", 0.6667, 0.6667, 0.2404], ["N", 0.8333, 1.0, 0.2404], ["N", 0.6667, 0.1667, 0.2404], ["N", 0.8333, 0.5, 0.2404], ["N", 0.0, 0.8333, 0.2404], ["N", 1.0, 0.3333, 0.2404], ["H", 0.3333, 1.0, 0.2627], ["H", 0.1667, 0.1667, 0.2627], ["H", 0.3333, 0.5, 0.2627], ["H", 0.5, 0.8333, 0.2627], ["H", 0.6667, 0.6667, 0.2627], ["H", 0.6667, 0.1667, 0.2627], ["H", 0.8333, 0.5, 0.2627], ["H", 0.0, 0.8333, 0.2627], ["H", 1.0, 0.3333, 0.2627], ["O", 0.6795, 0.337, 0.8512], ["O", 0.4113, 0.7226, 0.8406], ["N", 0.6282, 0.0836, 0.6999], ["Al", 0.2034, 0.319, 0.8917], ["Al", 0.1815, 0.0457, 0.6643], ["O", 0.6136, 0.4211, 0.9138], ["Al", 0.1066, 0.9667, 0.7752], ["O", 0.0947, 0.2582, 0.7018], ["O", 0.5027, 0.7522, 0.7502], ["Al", 0.5974, 0.1672, 0.7686], ["O", 0.1304, 0.3489, 0.65], ["O", 0.585, 0.4428, 0.6964], ["O", 0.0094, 0.2281, 0.7515], ["O", 0.1777, 0.5267, 0.7039], ["O", 0.982, 0.7839, 0.8359], ["O", 0.995, 0.9826, 0.7456], ["O", 0.2133, 0.937, 0.8031], ["Al", 0.0011, 0.1887, 0.6693], ["Al", 0.0936, 0.1128, 0.8369], ["Si", 0.4748, 0.8162, 0.9443], ["Al", 0.0284, 0.7115, 0.8054], ["Al", 0.1096, 0.3977, 0.7295], ["O", 0.6298, 0.29, 0.7976], ["O", 0.8925, 0.4397, 0.9148], ["O", 0.4042, 0.4804, 0.8031], ["O", 0.823, 0.1155, 0.8099], ["Al", 0.1035, 0.1554, 0.7301], ["N", 0.1845, 0.302, 0.8498], ["Al", 0.2342, 0.6826, 0.8379], ["Al", 0.5318, 0.9096, 0.8321], ["Al", 0.9498, 0.991, 0.8925], ["Al", 0.8014, 0.993, 0.9455], ["O", 0.7443, 0.3636, 0.9602], ["Al", 0.7519, 0.0942, 0.7271], ["N", 0.844, 0.4029, 0.6984], ["Al", 0.7752, 0.4904, 0.9318], ["Al", 0.0669, 0.5224, 0.897], ["Si", 0.588, 0.8807, 0.772], ["Si", 0.4658, 0.0163, 0.687], ["Al", 0.4959, 0.3108, 0.6682], ["Si", 0.5558, 0.2268, 0.8308], ["O", 0.8568, 0.5918, 0.8703], ["O", 0.8908, 0.5285, 0.8126], ["Al", 0.9944, 0.8235, 0.9392], ["Al", 0.5487, 0.6501, 0.8259], ["Al", 0.8502, 0.4057, 0.738], ["O", 0.7907, 0.9473, 0.9085], ["Al", 0.2538, 0.7811, 0.6609], ["N", 0.46, 0.9347, 0.6542], ["O", 0.1334, 0.6997, 0.9063], ["O", 0.3742, 0.3667, 0.9052], ["N", 0.4654, 0.8149, 0.9074], ["Al", 0.6469, 0.6645, 0.9447], ["O", 0.9959, 0.7112, 0.7117], ["O", 0.083, 0.4054, 0.8044], ["Al", 0.5376, 0.5007, 0.8908], ["Al", 0.2002, 0.4819, 0.9464], ["O", 0.808, 0.6332, 0.6586], ["O", 0.1767, 0.8907, 0.6499], ["O", 0.1838, 0.323, 0.9626], ["Al", 0.8645, 0.4447, 0.85], ["Al", 0.5953, 0.4162, 0.7339], ["O", 0.0504, 0.0692, 0.7991], ["O", 0.8921, 0.282, 0.8558], ["O", 0.3298, 0.194, 0.649], ["O", 0.6888, 0.5965, 0.8134], ["N", 0.8463, 0.1634, 0.9574], ["O", 0.8478, 0.192, 0.6546], ["N", 0.1549, 0.4345, 0.9094], ["Al", 0.7327, 0.4818, 0.7941], ["Al", 0.1698, 0.5111, 0.6673], ["O", 0.2416, 0.4881, 0.7592], ["O", 0.4195, 0.2494, 0.8303], ["O", 0.1984, 0.0556, 0.8556], ["O", 0.5303, 0.6678, 0.6932], ["O", 0.0329, 0.0585, 0.6517], ["Al", 0.3436, 0.1366, 0.7325], ["O", 0.1515, 0.8683, 0.9594], ["O", 0.9824, 0.99, 0.9581], ["Al", 0.1908, 0.0268, 0.8935], ["N", 0.0608, 0.5951, 0.6546], ["O", 0.8521, 0.0293, 0.7061], ["N", 0.27, 0.2371, 0.7487], ["O", 0.6121, 0.667, 0.9071], ["N", 0.8274, 0.6686, 0.9519], ["Si", 0.1369, 0.5228, 0.7798], ["O", 0.937, 0.0448, 0.8572], ["Al", 0.9197, 0.1133, 0.7812], ["N", 0.2417, 0.9555, 0.7489], ["O", 0.7608, 0.2287, 0.7508], ["Al", 0.5033, 0.7716, 0.6661], ["Al", 0.8155, 0.1024, 0.847], ["Al", 0.0673, 0.3769, 0.8416], ["Al", 0.2985, 0.9906, 0.8374], ["Al", 0.3279, 0.9991, 0.9469], ["O", 0.486, 0.5096, 0.8556], ["O", 0.6566, 0.966, 0.8606], ["N", 0.235, 0.8278, 0.8583], ["N", 0.5039, 0.9753, 0.7749], ["O", 0.0441, 0.4719, 0.9629], ["N", 0.7564, 0.9778, 0.7574], ["N", 0.3281, 0.1684, 0.956], ["O", 0.5178, 0.4703, 0.6483], ["Al", 0.6358, 0.6096, 0.6717], ["Al", 0.9224, 0.5774, 0.6804], ["O", 0.6323, 0.2834, 0.652], ["N", 0.0145, 0.8655, 0.8994], ["N", 0.4859, 0.0522, 0.8336], ["O", 0.3055, 0.8678, 0.6972], ["O", 0.6917, 0.7527, 0.855], ["Al", 0.8753, 0.6862, 0.7425], ["Al", 0.308, 0.8835, 0.7772], ["Si", 0.8341, 0.918, 0.7323], ["N", 0.7597, 0.7464, 0.7282], ["N", 0.1909, 0.6888, 0.7952], ["N", 0.4478, 0.9422, 0.9602], ["O", 0.3427, 0.6548, 0.9594], ["Al", 0.1496, 0.16, 0.9468], ["Al", 0.8002, 0.6833, 0.8445], ["Al", 0.6271, 0.8238, 0.8867], ["O", 0.5194, 0.2378, 0.7451], ["O", 0.5948, 0.8215, 0.8048], ["Al", 0.8844, 0.3344, 0.9457], ["O", 0.4226, 0.1408, 0.6933], ["O", 0.979, 0.7726, 0.7742], ["O", 0.5079, 0.5025, 0.7473], ["N", 0.7654, 0.5005, 0.7537], ["Al", 0.7407, 0.2457, 0.6767], ["O", 0.318, 0.9921, 0.9085], ["Al", 0.1597, 0.8714, 0.7151], ["Al", 0.3119, 0.8298, 0.8946], ["Al", 0.3642, 0.3718, 0.834], ["O", 0.021, 0.4796, 0.753], ["Al", 0.5665, 0.6654, 0.7303], ["N", 0.5175, 0.4993, 0.9604], ["Al", 0.3484, 0.4116, 0.7667], ["Al", 0.042, 0.7441, 0.8731], ["N", 0.0745, 0.5376, 0.8561], ["N", 0.3277, 0.6611, 0.6517], ["Al", 0.4539, 0.3471, 0.9379], ["N", 0.1191, 0.1388, 0.9077], ["O", 0.1565, 0.0266, 0.7019], ["O", 0.6494, 0.7787, 0.6488], ["N", 0.6382, 0.8271, 0.9583]]}, "definitions": "The barrier for holes is the channel's valence edge less the insulator's, and that for electrons is the insulator's conduction edge less the channel's. By our own rule, the glass's valence edge passes over one filled level for every 20 anions, which in oxides usually puts it 0.2 to 0.7 eV under the highest, and with nitrogen can put it further. Its conduction edge passes over up to as many empty levels that are spread over fewer than ten atoms.", "run_times": ["r²SCAN and HSE06 on the channel's crystal (4 atoms): 11 s on 16 vCPUs (Intel Xeon).", "melt, quench and vibrations of the glass with PET-MAD, 6 runs (129 atoms): 1,399 to 3,285 s each on 4 vCPUs (AMD EPYC, Intel Xeon).", "r²SCAN relaxation of the glass in the DFT code, 6 runs (129 atoms): 130 to 382 s each on 16 vCPUs (Intel Xeon).", "levels of the glass in the DFT code, once with HSE06 and twice with dielectric-dependent PBE0, 6 runs (129 atoms): 133 to 316 s each on 16 vCPUs (AMD EPYC, Intel Xeon).", "melt and quench of the insulator on the channel with PET-MAD, 10 runs (312 atoms): 1,296 to 5,108 s each on 16 vCPUs (AMD EPYC, Intel Xeon).", "r²SCAN relaxation of the stack in the DFT code, 10 runs (402 atoms): 342 to 895 s each on 16 vCPUs (AMD EPYC, Intel Xeon)."]}